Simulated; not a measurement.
{"formula": "Sc3PtZn", "space_group": "Cmcm", "property": "orbital make-up of the electronic states", "method": {"name": "r²SCAN, with Löwdin's projections of the states", "program": "our DFT code", "known_error": "In our tests on 61 crystals, our DFT code and VASP agreed within 0.05 eV on a centre and 1 point on a share nine times in ten, but another choice of orbitals often changes a share by 10 to 60% of itself, and typically moves a centre by 0.1 eV, or by 0.3 for an early metal's d and 0.7 for a metal's p."}, "notes": ["Our DFT code projects the states on free atoms' orbitals, made orthogonal by Löwdin's method, and our own script averages over energy, so counts and shares are approximate.", "A shell's centre is the mean energy of the middle 80% of its filled states, over all its element's atoms, and its marks are the means around their 10% and 90% points. Its count includes its share of the bonds, so a formally empty shell has one too.", "In our tests against measurement (in arXiv:1505.05245 and arXiv:2007.11150), r²SCAN put the d states of Zn and Cd 1.6 to 3.2 eV too high.", "Energies are from the Fermi level, and states are counted down to −12 eV, or −17 for Sc 3d and Zn 3d. A shell may have gaps between its marks, so its centre is a mean and needn't be a level. Weight in a distant band can pull a mark far out, and the centre too.", "Densities of states are of both spins, and are converged to about 5%, except beside narrow peaks and in dips. Those at the Fermi level are averaged over about 0.1 eV, so beside a steep edge they take in its tail.", "The rest of the states lies in shells that aren't named, such as most elements' outer s, or in no orbital, as between the atoms. Most metals' empty p shells aren't projected on, so their neighbours' counts and shares take in part of that weight.", "The d shell of Sc is wide enough to take in part of the neighbours' states, so its weight in the filled states and at the Fermi level can be too high.", "These states are calculated without spin–orbit coupling, which would split Pt 5d.", "The remaining notes are on the crystal's structure and ground state.", "r²SCAN can give a metal moments that are too large, or that the real one lacks, and can choose the wrong order."], "caution": "The crystal's structure or ground state is in some doubt; see the notes after the results.", "structure": {"cell": {"a": 4.677, "b": 17.65, "c": 4.678}, "sites": [["Sc", "4c", 0, 0.0634, 0.25], ["Sc", "4c", 0, 0.2498, 0.25], ["Sc", "4c", 0, 0.4354, 0.25], ["Pt", "4c", 0, 0.6593, 0.25], ["Zn", "4c", 0, 0.8465, 0.25]], "relaxed_in": "r²SCAN", "starting_structure": "a calculated one from the Alexandria database"}, "values": {"filled_shells": {"Sc 3d": {"electrons_per_atom": 1.9, "centre_eV": -1.73, "lower_mark_eV": -4.4, "upper_mark_eV": -0.3}, "Pt 5d": {"electrons_per_atom": 9.0, "centre_eV": -3.77, "lower_mark_eV": -4.3, "upper_mark_eV": -2.8}, "Zn 3d": {"electrons_per_atom": 9.9, "centre_eV": -7.43, "lower_mark_eV": -7.5, "upper_mark_eV": -7.4}}, "states_at_the_fermi_level_per_eV_per_atom": 0.64, "mean_states_per_eV_per_atom_in_ranges_from_the_fermi_level": {"−1.5 to 0 eV": 0.71, "−0.3 to 0 eV": 0.7, "0 to 0.3 eV": 0.5, "0 to 1.5 eV": 1.01}, "shares_at_the_fermi_level_percent": {"Sc 3d": 64, "Pt 5d": 6, "the rest": 30}, "states_at_the_fermi_level_per_eV_per_atom_of_its_element": {"Sc 3d": 0.68, "Pt 5d": 0.18, "Zn 3d": 0.013}}, "ground_state": {"method": "r²SCAN", "program": "our DFT code", "energy_above_hull_meV_per_atom": 88, "magnetic_order": "antiferromagnetic", "kind_of_order_is_decided_in_this_method": false}, "notes_on_the_results": {"notes": ["Within 1.5 eV of the Fermi level the density of states, per eV and atom and averaged over about 0.1 eV, is highest (1.58) at +1.15 eV. Within 1.5 eV of the Fermi level it is lowest (0.42) at +0.25 eV.", "The remaining notes are on the crystal's structure and ground state.", "The magnetic order is undecided, since the lowest states are too close to rank with confidence."]}, "run_times": {"this_property": ["Our DFT code, r²SCAN single point with density of states (20 atoms, 192 k-points, 784-point k-mesh for the density of states, spin-polarised): 5.5 min on 16 vCPUs (Intel Xeon)."]}}